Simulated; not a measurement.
{"formula": "CaAg3F6", "space_group": "Cmmm", "property": "band gap", "method": {"name": "HSE06, without phonons or spin–orbit coupling", "program": "dft", "known_error": "We have no test on such magnets, and in our tests on 44 magnetic insulators of 3d metals HSE06 missed the measured gap by 0.7 eV on average."}, "notes": ["Whether the gap is direct is judged in the zone of the magnetic cell, which is twice as large as the crystal's primitive cell and folds its bands.", "The remaining notes are on the crystal's structure and ground state.", "r²SCAN can choose the wrong magnetic order, or give one to a crystal that really has none."], "caution": "The crystal's structure or ground state is in some doubt; see the notes after the results.", "values": {"band_gap_eV": 1.53, "gap_type": "direct", "least_direct_gap_eV": 1.53, "sizes_of_the_largest_moments_within_atomic_spheres_μB": {"Ag": 0.55, "F": 0.1}}, "structure": {"cell": {"a": 7.28, "b": 11.587, "c": 3.736}, "sites": [["Ag", "2a", 0, 0, 0], ["Ag", "4f", 0.25, 0.25, 0.5], ["Ca", "2b", 0.5, 0, 0], ["F", "4j", 0, 0.3825, 0.5], ["F", "8p", 0.2173, 0.1177, 0]], "relaxed_in": "r²SCAN", "starting_structure": "a calculated one from the Alexandria database"}, "ground_state": {"method": "r²SCAN", "program": "dft", "energy_above_hull_meV_per_atom": 62, "band_gap_eV": 0.46, "magnetic_order": "antiferromagnetic", "kind_of_order_is_decided_in_this_method": false}, "notes_on_the_results": {"notes": ["The remaining notes are on the crystal's structure and ground state.", "The magnetic order is undecided, since the lowest states are too close to rank with confidence.", "The gap depends on the order: in r²SCAN and on the same k-points, another state, with a net moment of 1.0 μB per formula unit, has a gap that is 0.25 eV narrower."]}, "run_times": {"this_property": ["HSE06 single point with band energies (20 atoms, 3×3×3 k-mesh, bands at 7 k-points, spin-polarised): 50 s on 16 vCPUs (AMD EPYC)."]}}